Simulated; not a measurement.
{"formula": "Ba2Ag2ZnO2Se2", "space_group": "Cmce", "property": "Bader charges", "method": {"name": "r²SCAN, with Bader's analysis of the density", "program": "our DFT code", "known_error": "In our tests on over 100 crystals, our DFT code's and VASP's mean charges of an element differed by 0.01 e in the median, and by about 0.3 e at most, in perchlorates, where our DFT code's match a calculation with all the electrons."}, "notes": ["A Bader charge is not an oxidation state: in a salt it's usually smaller, and in an alloy it also counts how the atoms share the space.", "Our own script averages the atoms' charges, and gives any maximum of the density on a bond between two like atoms of a non-metal or metalloid to those atoms.", "The remaining notes are on the crystal's structure and ground state.", "r²SCAN puts Cu's and Ag's filled d levels too high, so such a compound's gap is typically 0.6 to 1.1 eV too narrow, and can close."], "structure": {"cell": {"a": 20.159, "b": 6.063, "c": 6.063}, "sites": [["Ag", "8e", 0.25, 0.2476, 0.25], ["Ba", "8d", 0.4131, 0, 0], ["Zn", "4a", 0, 0, 0], ["O", "8f", 0, 0.2156, 0.2156], ["Se", "8d", 0.163, 0, 0]], "relaxed_in": "r²SCAN", "starting_structure": "a calculated one from the Materials Project"}, "values": {"mean_charges_e": {"Ag": 0.25, "Ba": 1.5, "Zn": 1.15, "O": -1.35, "Se": -0.97}, "mean_basin_volumes_Å3": {"Ag": 19.9, "Ba": 24.2, "Zn": 11.9, "O": 14.2, "Se": 28.4}}, "ground_state": {"method": "r²SCAN", "program": "our DFT code", "energy_above_hull_meV_per_atom": 21, "magnetic_order": "none"}, "run_times": {"this_property": ["Our DFT code, r²SCAN single point with Bader charges (18 atoms, 100 k-points): 33 s on 4 vCPUs (AMD EPYC)."]}}